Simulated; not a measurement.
{"formula": "La5Sc4Ge4", "space_group": "I4/m", "property": "electric field gradients and quadrupole couplings", "method": {"name": "r²SCAN", "program": "dft", "known_error": "In our tests on 74 crystals, none a known magnet or with a U, 83 quadrupole couplings lay typically 10% from the measured ones, but small ones can be far off, and in four salts with nearly degenerate d orbitals Fe's Mössbauer splittings were mostly 1.6 to 3 times too large."}, "notes": ["The gradients are for atoms at rest. Vzz is the tensor's principal value of largest size. A coupling is the size of eQVzz/h, for the isotope's tabulated quadrupole moment Q (Stone, IAEA, INDC(NDS)-0833, 2021). A site's number counts its element's sites in the structure's order.", "The gradients are those of the magnetic state, whose order, uneven filling of the orbitals or slight distortion can give a site a gradient or an asymmetry that the structure's symmetry forbids. Where it makes a site's atoms differ, the largest is given. An NQR line leaves out the hyperfine field of that order, which would split it.", "The remaining notes are on the crystal's structure and ground state.", "r²SCAN can give a metal moments that are too large, or that the real one lacks, and can choose the wrong order."], "caution": "Some of these results are doubtful; see the notes after them.", "values": {"sites": {"La1": {"Vzz_1e21_V_per_m2": 12.5, "asymmetry": 0.0, "isotope": "139La", "quadrupole_coupling_size_MHz": 62.2, "highest_NQR_line_MHz": 13.3}, "La2": {"Vzz_1e21_V_per_m2": 10.6, "asymmetry": 0.53, "isotope": "139La", "quadrupole_coupling_size_MHz": 52.8, "highest_NQR_line_MHz": 11.0}, "Sc": {"Vzz_1e21_V_per_m2": -1.86, "asymmetry": 0.15, "Vzz_axis": "at right angles to c", "isotope": "45Sc", "quadrupole_coupling_size_MHz": 9.9, "highest_NQR_line_MHz": 2.12}, "Ge": {"Vzz_1e21_V_per_m2": 3.48, "asymmetry": 0.54, "isotope": "73Ge", "quadrupole_coupling_size_MHz": 16.5, "highest_NQR_line_MHz": 2.68}}}, "structure": {"cell": {"a": 12.698, "c": 4.357}, "sites": [["La", "2a", 0, 0, 0], ["La", "8h", 0.2977, 0.3669, 0], ["Sc", "8h", 0.0991, 0.5852, 0], ["Ge", "8h", 0.0565, 0.2529, 0]], "relaxed_in": "r²SCAN", "starting_structure": "a calculated one from the Alexandria database"}, "ground_state": {"method": "r²SCAN", "program": "dft", "energy_above_hull_meV_per_atom": 60, "magnetic_order": "ferromagnetic"}, "notes_on_the_results": {"notes": ["Among the atoms of Sc, Vzz lies along 2 different directions.", "At La1, La2 and Ge, a coarser mesh of k-points may change the gradient by up to a quarter, or by 0.04 × 10²¹ V/m² where it is small."]}, "run_times": {"this_property": ["r²SCAN single point with electric field gradients, 2 runs (13 atoms, spin-polarised): 48 s (324 k-points) and 99 s (625 k-points) on 16 vCPUs (AMD EPYC)."]}}